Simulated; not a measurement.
{"formula": "Ca2GaMoO6", "space_group": "P2_1/c", "property": "infrared spectrum", "method": {"name": "r²SCAN+U (U = 2.7 eV on Mo), from the harmonic vibrations at Γ and the Born charges, with those charges from Berry phases, and with the electronic permittivity in HSE06", "program": "dft", "known_error": "In our tests of r²SCAN on 200 measured infrared and Raman lines of 41 crystals, half of the frequencies were within 1.6% and nine in ten within 7%, soft ones worst, but no intensity was compared with a measurement; none of those tests was on a magnet."}, "notes": ["In our tests HSE06's electronic permittivity was 5% below the measured one in MnO, and 7 to 25% below PBEsol+U's in four oxides.", "By symmetry, the optical modes are 12Ag + 12Bg, seen in Raman spectra alone; and 17Au + 16Bu, seen in infrared spectra alone.", "Only a few kinds of bond are examined in naming a mode's motion, so it may also stretch others.", "The lines are at their harmonic, transverse frequencies. Stability away from Γ wasn't calculated. Intensities are areas, averaged over directions and for a mole of the formula as it's written. A relative one has the largest as 100, and is null where symmetry forbids the line. Brackets give the direction of the field that is absorbed. Only the main shares of the kinetic energy are given.", "The remaining notes are on the crystal's structure and ground state.", "The gap in r²SCAN+U may be too narrow, but a U on Mo or W can also open a gap in a crystal that is really a metal.", "r²SCAN+U can choose the wrong magnetic order, or give one to a crystal that really has none.", "A U can give moments to a compound with one d electron that really has none, as it does the metal SrVO₃, and VO₂, whose ions really pair."], "values": {"infrared_active_lines": 33, "strongest_line_cm-1": 216, "its_intensity_km_per_mol": 1469, "total_intensity_km_per_mol": 11658, "highest_polar_longitudinal_frequency_cm-1": 781, "lines": [{"frequency_cm-1": 117, "symmetry": "Au (∥ b)", "relative_intensity": 2, "raman_active": false, "kinetic_energy": "Mo 33%, O 24%, Ga 24%"}, {"frequency_cm-1": 133, "symmetry": "Bu (⊥ b)", "relative_intensity": 9, "raman_active": false, "kinetic_energy": "Mo 49%, Ga 26%"}, {"frequency_cm-1": 136, "symmetry": "Au (∥ b)", "relative_intensity": 9, "raman_active": false, "kinetic_energy": "Ca 53%, Mo 18%"}, {"frequency_cm-1": 156, "symmetry": "Ag", "relative_intensity": null, "raman_active": true, "kinetic_energy": "O 77%, Ca 23%"}, {"frequency_cm-1": 156, "symmetry": "Bu (⊥ b)", "relative_intensity": 0, "raman_active": false, "kinetic_energy": "Ca 51%, Ga 38%"}, {"frequency_cm-1": 158, "symmetry": "Au (∥ b)", "relative_intensity": 19, "raman_active": false, "kinetic_energy": "Ca 42%, Ga 41%"}, {"frequency_cm-1": 171, "symmetry": "Au (∥ b)", "relative_intensity": 0, "raman_active": false, "kinetic_energy": "Mo 41%, Ga 40%"}, {"frequency_cm-1": 173, "symmetry": "Ag", "relative_intensity": null, "raman_active": true, "kinetic_energy": "Ca 90%"}, {"frequency_cm-1": 174, "symmetry": "Bg", "relative_intensity": null, "raman_active": true, "kinetic_energy": "Ca 88%"}, {"frequency_cm-1": 176, "symmetry": "Bu (⊥ b)", "relative_intensity": 40, "raman_active": false, "kinetic_energy": "O 43%, Ca 39%"}, {"frequency_cm-1": 185, "symmetry": "Bg", "relative_intensity": null, "raman_active": true, "kinetic_energy": "O 93%"}, {"frequency_cm-1": 201, "symmetry": "Ag", "relative_intensity": null, "raman_active": true, "kinetic_energy": "Ca 85%"}, {"frequency_cm-1": 209, "symmetry": "Bu (⊥ b)", "relative_intensity": 1, "raman_active": false, "kinetic_energy": "Ca 58%, Ga 26%"}, {"frequency_cm-1": 212, "symmetry": "Au (∥ b)", "relative_intensity": 12, "raman_active": false, "kinetic_energy": "Ca 37%, O 31%, Ga 25%"}, {"frequency_cm-1": 215, "symmetry": "Bg", "relative_intensity": null, "raman_active": true, "kinetic_energy": "O 95%"}, {"frequency_cm-1": 216, "symmetry": "Bu (⊥ b)", "relative_intensity": 100, "raman_active": false, "kinetic_energy": "O 50%, Ca 24%, Ga 21%"}, {"frequency_cm-1": 222, "symmetry": "Au (∥ b)", "relative_intensity": 33, "raman_active": false, "kinetic_energy": "O 38%, Ca 33%, Ga 19%"}, {"frequency_cm-1": 224, "symmetry": "Bg", "relative_intensity": null, "raman_active": true, "kinetic_energy": "Ca 85%, O 15%"}, {"frequency_cm-1": 238, "symmetry": "Au (∥ b)", "relative_intensity": 2, "raman_active": false, "kinetic_energy": "O 44%, Ca 26%, Ga 16%"}, {"frequency_cm-1": 247, "symmetry": "Bg", "relative_intensity": null, "raman_active": true, "kinetic_energy": "Ca 87%"}, {"frequency_cm-1": 254, "symmetry": "Bu (⊥ b)", "relative_intensity": 72, "raman_active": false, "kinetic_energy": "Ga 51%, O 38%"}, {"frequency_cm-1": 254, "symmetry": "Ag", "relative_intensity": null, "raman_active": true, "kinetic_energy": "Ca 79%, O 21%"}, {"frequency_cm-1": 263, "symmetry": "Au (∥ b)", "relative_intensity": 53, "raman_active": false, "kinetic_energy": "O 58%, Ga 25%"}, {"frequency_cm-1": 272, "symmetry": "Bu (⊥ b)", "relative_intensity": 12, "raman_active": false, "kinetic_energy": "O 31%, Mo 28%, Ga 23%"}, {"frequency_cm-1": 276, "symmetry": "Au (∥ b)", "relative_intensity": 5, "raman_active": false, "kinetic_energy": "O 54%, Ga 26%, Mo 18%"}, {"frequency_cm-1": 279, "symmetry": "Ag", "relative_intensity": null, "raman_active": true, "kinetic_energy": "O 97%"}, {"frequency_cm-1": 304, "symmetry": "Bu (⊥ b)", "relative_intensity": 1, "raman_active": false, "kinetic_energy": "Mo 36%, O 31%, Ga 17%"}, {"frequency_cm-1": 309, "symmetry": "Bu (⊥ b)", "relative_intensity": 7, "raman_active": false, "kinetic_energy": "O 77%"}, {"frequency_cm-1": 314, "symmetry": "Ag", "relative_intensity": null, "raman_active": true, "kinetic_energy": "O 88%"}, {"frequency_cm-1": 323, "symmetry": "Au (∥ b)", "relative_intensity": 6, "raman_active": false, "kinetic_energy": "O 64%, Ca 16%"}, {"frequency_cm-1": 333, "symmetry": "Au (∥ b)", "relative_intensity": 11, "raman_active": false, "kinetic_energy": "O 52%, Mo 28%"}, {"frequency_cm-1": 336, "symmetry": "Bg", "relative_intensity": null, "raman_active": true, "kinetic_energy": "O 85%"}, {"frequency_cm-1": 344, "symmetry": "Ag", "relative_intensity": null, "raman_active": true, "kinetic_energy": "O 93%"}, {"frequency_cm-1": 346, "symmetry": "Bu (⊥ b)", "relative_intensity": 36, "raman_active": false, "kinetic_energy": "O 60%, Mo 27%"}, {"frequency_cm-1": 347, "symmetry": "Au (∥ b)", "relative_intensity": 33, "raman_active": false, "kinetic_energy": "O 42%, Mo 30%, Ca 17%"}, {"frequency_cm-1": 365, "symmetry": "Bg", "relative_intensity": null, "raman_active": true, "kinetic_energy": "O 92%"}, {"frequency_cm-1": 376, "symmetry": "Bu (⊥ b)", "relative_intensity": 18, "raman_active": false, "kinetic_energy": "O 58%, Mo 21%, Ga 18%"}, {"frequency_cm-1": 387, "symmetry": "Bu (⊥ b)", "relative_intensity": 72, "raman_active": false, "kinetic_energy": "O 67%, Mo 17%"}, {"frequency_cm-1": 422, "symmetry": "Bu (⊥ b)", "relative_intensity": 3, "raman_active": false, "kinetic_energy": "O 77%"}, {"frequency_cm-1": 424, "symmetry": "Bg", "relative_intensity": null, "raman_active": true, "kinetic_energy": "O 98%"}, {"frequency_cm-1": 429, "symmetry": "Au (∥ b)", "relative_intensity": 3, "raman_active": false, "kinetic_energy": "O 78%"}, {"frequency_cm-1": 430, "symmetry": "Ag", "relative_intensity": null, "raman_active": true, "kinetic_energy": "O 100%"}, {"frequency_cm-1": 439, "symmetry": "Ag", "relative_intensity": null, "raman_active": true, "kinetic_energy": "O 100%"}, {"frequency_cm-1": 468, "symmetry": "Bg", "relative_intensity": null, "raman_active": true, "kinetic_energy": "O 99%"}, {"frequency_cm-1": 468, "symmetry": "Au (∥ b)", "relative_intensity": 2, "raman_active": false, "kinetic_energy": "O 81%", "motion": "stretches Ga–O"}, {"frequency_cm-1": 523, "symmetry": "Bg", "relative_intensity": null, "raman_active": true, "kinetic_energy": "O 99%", "motion": "stretches Mo–O and Ga–O"}, {"frequency_cm-1": 530, "symmetry": "Ag", "relative_intensity": null, "raman_active": true, "kinetic_energy": "O 100%", "motion": "stretches Mo–O and Ga–O"}, {"frequency_cm-1": 539, "symmetry": "Ag", "relative_intensity": null, "raman_active": true, "kinetic_energy": "O 100%", "motion": "stretches Mo–O and Ga–O"}, {"frequency_cm-1": 579, "symmetry": "Bu (⊥ b)", "relative_intensity": 13, "raman_active": false, "kinetic_energy": "O 90%", "motion": "stretches Mo–O and Ga–O"}, {"frequency_cm-1": 582, "symmetry": "Au (∥ b)", "relative_intensity": 69, "raman_active": false, "kinetic_energy": "O 95%", "motion": "stretches Mo–O and Ga–O"}, {"frequency_cm-1": 587, "symmetry": "Bu (⊥ b)", "relative_intensity": 63, "raman_active": false, "kinetic_energy": "O 96%", "motion": "stretches Mo–O and Ga–O"}, {"frequency_cm-1": 589, "symmetry": "Au (∥ b)", "relative_intensity": 0, "raman_active": false, "kinetic_energy": "O 87%", "motion": "stretches Mo–O"}, {"frequency_cm-1": 604, "symmetry": "Bu (⊥ b)", "relative_intensity": 62, "raman_active": false, "kinetic_energy": "O 95%", "motion": "stretches Mo–O and Ga–O"}, {"frequency_cm-1": 605, "symmetry": "Au (∥ b)", "relative_intensity": 23, "raman_active": false, "kinetic_energy": "O 89%", "motion": "stretches Mo–O"}, {"frequency_cm-1": 716, "symmetry": "Bg", "relative_intensity": null, "raman_active": true, "kinetic_energy": "O 98%", "motion": "stretches Mo–O and Ga–O"}, {"frequency_cm-1": 770, "symmetry": "Bg", "relative_intensity": null, "raman_active": true, "kinetic_energy": "O 100%", "motion": "stretches Mo–O and Ga–O"}, {"frequency_cm-1": 799, "symmetry": "Ag", "relative_intensity": null, "raman_active": true, "kinetic_energy": "O 100%", "motion": "stretches Mo–O and Ga–O"}]}, "structure": {"cell": {"a": 5.38, "b": 5.474, "c": 9.424, "beta": 125.3}, "sites": [["Ca", "4e", 0.2562, 0.0472, 0.7467], ["Ga", "2a", 0, 0, 0], ["Mo", "2d", 0.5, 0, 0.5], ["O", "4e", 0.1617, 0.0236, 0.2466], ["O", "4e", 0.2493, 0.7101, 0.0469], ["O", "4e", 0.3453, 0.2156, 0.0412]], "relaxed_in": "r²SCAN+U (U = 2.7 eV on Mo)", "starting_structure": "a calculated one from the Alexandria database"}, "ground_state": {"method": "r²SCAN+U", "program": "dft", "energy_above_hull_meV_per_atom": 26, "magnetic_order": "ferromagnetic"}, "notes_on_the_results": {"notes": ["The Born charges, as means over directions and each element's atoms, are 2.46 for Ca, 4.28 for Ga, 6.33 for Mo and −2.59 for O. A line's dipole needn't follow from the mean Born charges, since their principal values run from −4.57 to −1.70 for O."]}, "run_times": {"this_property": ["r²SCAN+U finite-difference Γ-point phonons with their ground state (20 atoms, 96 k-points, spin-polarised): 18 min on 16 vCPUs (Intel Xeon).", "r²SCAN+U single point with Berry-phase polarisation, 31 runs (20 atoms, 245 k-points, spin-polarised): 37 s to 2.9 min each on 16 vCPUs, summing to 57 min.", "HSE06 single point (20 atoms, 36 k-points, spin-polarised): 3.6 min on 16 vCPUs (Intel Xeon).", "HSE06 DFPT permittivity and Born charges with their ground state (20 atoms, 36 k-points, further k-points of its own for the field's response, spin-polarised): 13 min on 32 vCPUs (Intel Xeon).", "Together these used 28 vCPU-hours."]}}